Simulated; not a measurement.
{"formula": "Ca2Nb2O7", "space_group": "C2/m", "property": "infrared spectrum", "method": {"name": "r²SCAN, from the harmonic vibrations at Γ and the Born charges", "program": "dft", "known_error": "In our tests of r²SCAN on 200 measured infrared and Raman lines of 41 crystals, half of the frequencies were within 1.6% and nine in ten within 7%, soft ones worst, but no intensity was compared with a measurement."}, "notes": ["By symmetry, the optical modes are 8Ag + 7Bg, seen in Raman spectra alone; and 6Au + 9Bu, seen in infrared spectra alone.", "Only a few kinds of bond are examined in naming a mode's motion, so it may also stretch others.", "The lines are at their harmonic, transverse frequencies. Stability away from Γ wasn't calculated. Intensities are areas, averaged over directions and for a mole of the formula as it's written. A relative one has the largest as 100, and is null where symmetry forbids the line. Brackets give the direction of the field that is absorbed. Only the main shares of the kinetic energy are given.", "The remaining notes are on the crystal's structure and ground state.", "In a wide-gap oxide of Ti, V, Nb, Ta, Mo or W, the gap in r²SCAN is typically 0 to 15% below the measured edge of absorption, by our tests."], "caution": "Some of these results are doubtful; see the notes after them.", "structure": {"cell": {"a": 6.793, "b": 9.64, "c": 5.471, "beta": 101.02}, "sites": [["Ca", "4g", 0, 0.312, 0], ["Nb", "4i", 0.2532, 0, 0.3938], ["O", "2c", 0, 0, 0.5], ["O", "4i", 0.4321, 0, 0.7093], ["O", "8j", 0.2298, 0.1592, 0.2078]], "relaxed_in": "r²SCAN", "starting_structure": "a calculated one from the Alexandria database"}, "values": {"infrared_active_lines": 15, "strongest_line_cm-1": 722, "its_intensity_km_per_mol": 2592, "total_intensity_km_per_mol": 11397, "highest_polar_longitudinal_frequency_cm-1": 929, "lines": [{"frequency_cm-1": 81, "symmetry": "Bg", "relative_intensity": null, "raman_active": true, "kinetic_energy": "O 64%, Nb 35%", "motion": "turns Nb₂O₇ groups"}, {"frequency_cm-1": 157, "symmetry": "Au (∥ b)", "relative_intensity": 0, "raman_active": false, "kinetic_energy": "O 96%", "motion": "bends Nb₂O₇ groups"}, {"frequency_cm-1": 157, "symmetry": "Bu (⊥ b)", "relative_intensity": 16, "raman_active": false, "kinetic_energy": "Nb 42%, Ca 36%, O 22%"}, {"frequency_cm-1": 162, "symmetry": "Au (∥ b)", "relative_intensity": 4, "raman_active": false, "kinetic_energy": "O 81%, Ca 18%", "motion": "bends Nb₂O₇ groups"}, {"frequency_cm-1": 168, "symmetry": "Ag", "relative_intensity": null, "raman_active": true, "kinetic_energy": "Nb 42%, O 36%, Ca 22%", "motion": "turns Nb₂O₇ groups"}, {"frequency_cm-1": 170, "symmetry": "Bu (⊥ b)", "relative_intensity": 8, "raman_active": false, "kinetic_energy": "O 85%", "motion": "bends Nb₂O₇ groups"}, {"frequency_cm-1": 178, "symmetry": "Bg", "relative_intensity": null, "raman_active": true, "kinetic_energy": "Ca 82%"}, {"frequency_cm-1": 213, "symmetry": "Bg", "relative_intensity": null, "raman_active": true, "kinetic_energy": "Ca 42%, O 35%, Nb 23%"}, {"frequency_cm-1": 239, "symmetry": "Ag", "relative_intensity": null, "raman_active": true, "kinetic_energy": "Ca 50%, Nb 34%, O 16%"}, {"frequency_cm-1": 260, "symmetry": "Bu (⊥ b)", "relative_intensity": 28, "raman_active": false, "kinetic_energy": "Ca 53%, O 36%"}, {"frequency_cm-1": 263, "symmetry": "Bu (⊥ b)", "relative_intensity": 10, "raman_active": false, "kinetic_energy": "O 82%", "motion": "bends Nb₂O₇ groups"}, {"frequency_cm-1": 271, "symmetry": "Au (∥ b)", "relative_intensity": 12, "raman_active": false, "kinetic_energy": "Ca 58%, O 28%"}, {"frequency_cm-1": 288, "symmetry": "Bg", "relative_intensity": null, "raman_active": true, "kinetic_energy": "O 90%", "motion": "bends Nb₂O₇ groups"}, {"frequency_cm-1": 289, "symmetry": "Ag", "relative_intensity": null, "raman_active": true, "kinetic_energy": "Nb 51%, O 46%"}, {"frequency_cm-1": 302, "symmetry": "Ag", "relative_intensity": null, "raman_active": true, "kinetic_energy": "O 60%, Nb 23%, Ca 17%", "motion": "bends Nb₂O₇ groups"}, {"frequency_cm-1": 303, "symmetry": "Bu (⊥ b)", "relative_intensity": 43, "raman_active": false, "kinetic_energy": "O 58%, Ca 34%", "motion": "bends Nb₂O₇ groups"}, {"frequency_cm-1": 305, "symmetry": "Bg", "relative_intensity": null, "raman_active": true, "kinetic_energy": "Ca 59%, O 23%, Nb 17%"}, {"frequency_cm-1": 337, "symmetry": "Au (∥ b)", "relative_intensity": 4, "raman_active": false, "kinetic_energy": "O 91%", "motion": "bends Nb₂O₇ groups"}, {"frequency_cm-1": 349, "symmetry": "Ag", "relative_intensity": null, "raman_active": true, "kinetic_energy": "O 74%, Nb 18%", "motion": "bends Nb₂O₇ groups"}, {"frequency_cm-1": 378, "symmetry": "Bg", "relative_intensity": null, "raman_active": true, "kinetic_energy": "O 94%", "motion": "bends Nb₂O₇ groups"}, {"frequency_cm-1": 389, "symmetry": "Bu (⊥ b)", "relative_intensity": 21, "raman_active": false, "kinetic_energy": "O 89%", "motion": "bends Nb₂O₇ groups"}, {"frequency_cm-1": 448, "symmetry": "Ag", "relative_intensity": null, "raman_active": true, "kinetic_energy": "O 88%", "motion": "bends Nb₂O₇ groups"}, {"frequency_cm-1": 458, "symmetry": "Au (∥ b)", "relative_intensity": 2, "raman_active": false, "kinetic_energy": "O 96%", "motion": "bends Nb₂O₇ groups"}, {"frequency_cm-1": 610, "symmetry": "Bu (⊥ b)", "relative_intensity": 80, "raman_active": false, "kinetic_energy": "O 90%", "motion": "stretches Nb–O"}, {"frequency_cm-1": 679, "symmetry": "Ag", "relative_intensity": null, "raman_active": true, "kinetic_energy": "O 85%", "motion": "stretches Nb–O antisymmetrically"}, {"frequency_cm-1": 692, "symmetry": "Bu (⊥ b)", "relative_intensity": 95, "raman_active": false, "kinetic_energy": "O 80%, Nb 20%", "motion": "stretches Nb–O antisymmetrically"}, {"frequency_cm-1": 722, "symmetry": "Au (∥ b)", "relative_intensity": 100, "raman_active": false, "kinetic_energy": "O 79%, Nb 21%", "motion": "stretches Nb–O antisymmetrically"}, {"frequency_cm-1": 769, "symmetry": "Bg", "relative_intensity": null, "raman_active": true, "kinetic_energy": "O 80%, Nb 20%", "motion": "stretches Nb–O antisymmetrically"}, {"frequency_cm-1": 848, "symmetry": "Ag", "relative_intensity": null, "raman_active": true, "kinetic_energy": "O 95%", "motion": "stretches Nb–O"}, {"frequency_cm-1": 879, "symmetry": "Bu (⊥ b)", "relative_intensity": 18, "raman_active": false, "kinetic_energy": "O 100%", "motion": "stretches Nb–O"}]}, "ground_state": {"method": "r²SCAN", "program": "dft", "energy_above_hull_meV_per_atom": 30, "magnetic_order": "none"}, "notes_on_the_results": {"notes": ["The second strongest line, at 692 cm⁻¹, is 95% as strong as the strongest, so a small error could make them change places.", "The Born charges, as means over directions and each element's atoms, are 2.62 for Ca, 4.94 for Nb and −2.16 for O. A line's dipole needn't follow from the mean Born charges, since their principal values run from 4.14 to 6.42 for Nb and from −6.53 to −0.74 for O.", "The remaining notes are on the crystal's structure and ground state.", "The crystal lies 30 meV per atom above another structure of this formula, in space group Pna2_1."]}, "run_times": {"this_property": ["r²SCAN DFPT Γ-point phonons, permittivity and Born charges with their ground state (11 atoms, 60 k-points, further k-points of its own for the field's response): 14 s on 16 vCPUs (AMD EPYC)."]}}